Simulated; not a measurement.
{"material": "amorphous Si₀.₈B₀.₂O₁.₃₈N₀.₃₅ on InAs", "family": "amorphous insulators on silicon, germanium and other cubic channels", "design": {"channel": "InAs", "host": "Si", "guest": "B", "share": 0.2, "nitrogen": 0.2}, "what": "one cell of amorphous Si₀.₈B₀.₂O₁.₃₈N₀.₃₅", "formula": "B9N15O63Si36", "method": "Quenched from the melt with the learned potential PET-MAD, which also gave the vibrations, and relaxed with its cell in r²SCAN (our DFT code). The gap with vibrations is from one snapshot, so its difference from the gap at rest is noisy. A gap is at Γ. It passes over one filled level for every 20 anions, and up to as many empty ones that are spread over fewer than ten atoms. The optical permittivity is from r²SCAN in VASP.", "check_against_measurements": {"summary": "This method failed its check, against internal photoemission from one group on 12 channels and photoemission from seven groups on silicon. Between channels, a change in the insulator's conduction edge over the channel's valence edge was 0.68 eV off (root mean square), where 0.5 was allowed and predicting no change gives 0.70. A change of insulator was 0.69 eV off for electrons, against 0.64, and 0.87 for holes, against 0.92. Without silica, both were about twice as far off as predicting no change. Against internal photoemission, the conduction edges of insulators other than silica lay 0.5 eV too low on silicon, on average, and 0.5 eV too high on germanium. Barriers for holes were 0.7 eV too high on average, and Al₂O₃'s and HfO₂'s on silicon 0.9 to 2.3 eV too high. Nine of the alloy channels weren't compared, SiGe among them. The channel's gap, which the barrier for electrons subtracts, is unchecked, as are the density, the permittivity and the bonds.", "properties": {}}, "caveats": ["By our own rule, a cell is partly crystallised if its cations' strongest Bragg peak is over half a perfect crystal's. Glassy ones have 0.15 to 0.4 of it, and some lie between.", "The hybrid's gaps of these glasses can miss those of real films by about 2 eV either way. Silica's is 9.9 eV against a measured 8.9 (Afanas'ev and Stesmans, 2000)."], "quench_ps": 13.8, "partly_crystallised": false, "density_g_cm3": 2.192, "optical_permittivity_zz": 2.375, "gap_ev": {"r2scan": 4.742, "hse06": 5.71, "dielectric_dependent_pbe0": 8.076, "dielectric_dependent_pbe0_with_vibrations": 8.298}, "cations": {"B": {"anions_around": 2.778, "median_bond_angstrom": 1.381}, "Si": {"anions_around": 3.972, "median_bond_angstrom": 1.629}}, "largest_force_left_ev_angstrom": 0.059, "structure_from_learned_potential": {"lattice_angstrom": [[12.172, 0.0, 0.0], [0.0, 12.172, 0.0], [0.0, 0.0, 12.172]], "sites_fractional": [["O", 0.2958, 0.3452, 0.1881], ["O", 0.7627, 0.5916, 0.0076], ["N", 0.493, 0.3347, 0.1984], ["O", 0.5517, 0.1442, 0.9342], ["Si", 0.6175, 0.4004, 0.2057], ["O", 0.0851, 0.2958, 0.0914], ["Si", 0.4242, 0.3639, 0.5166], ["O", 0.5176, 0.9767, 0.5871], ["B", 0.6427, 0.4053, 0.7943], ["O", 0.4974, 0.4736, 0.5032], ["O", 0.7125, 0.415, 0.5175], ["O", 0.904, 0.8764, 0.7887], ["Si", 0.5854, 0.7295, 0.5268], ["N", 0.2558, 0.0079, 0.6978], ["Si", 0.9642, 0.9643, 0.8698], ["N", 0.3569, 0.3472, 0.6423], ["Si", 0.4321, 0.146, 0.9892], ["B", 0.002, 0.7939, 0.0144], ["Si", 0.3154, 0.1092, 0.7721], ["Si", 0.0144, 0.2622, 0.5998], ["Si", 0.4089, 0.9092, 0.8914], ["O", 0.0257, 0.6674, 0.6187], ["Si", 0.8169, 0.133, 0.9427], ["Si", 0.1137, 0.6362, 0.1508], ["O", 0.0304, 0.9712, 0.3757], ["Si", 0.112, 0.028, 0.6871], ["Si", 0.0226, 0.4132, 0.068], ["O", 0.8892, 0.1268, 0.3456], ["B", 0.1097, 0.7155, 0.3713], ["O", 0.0605, 0.4492, 0.9476], ["N", 0.8617, 0.9372, 0.2221], ["Si", 0.9136, 0.0038, 0.104], ["O", 0.4699, 0.8616, 0.9979], ["N", 0.9702, 0.9145, 0.0031], ["O", 0.2324, 0.9356, 0.439], ["O", 0.0029, 0.2635, 0.4685], ["Si", 0.7917, 0.8161, 0.4566], ["Si", 0.2795, 0.6981, 0.8379], ["O", 0.1239, 0.3334, 0.6301], ["O", 0.632, 0.6229, 0.4632], ["O", 0.4407, 0.6909, 0.1334], ["O", 0.0715, 0.7496, 0.0892], ["Si", 0.639, 0.5454, 0.9899], ["Si", 0.2314, 0.3372, 0.7102], ["N", 0.6598, 0.7913, 0.1203], ["O", 0.7323, 0.4253, 0.7318], ["O", 0.8912, 0.3092, 0.6359], ["N", 0.0874, 0.7725, 0.4655], ["O", 0.2119, 0.4306, 0.7991], ["O", 0.8508, 0.7444, 0.1287], ["O", 0.4281, 0.0802, 0.1019], ["Si", 0.3817, 0.2959, 0.2809], ["Si", 0.356, 0.6142, 0.0598], ["O", 0.7412, 0.2238, 0.8854], ["O", 0.8299, 0.9429, 0.4455], ["O", 0.906, 0.3268, 0.2767], ["O", 0.7512, 0.7806, 0.3336], ["O", 0.8718, 0.5208, 0.5984], ["N", 0.3158, 0.9526, 0.2451], ["O", 0.7605, 0.7849, 0.9173], ["N", 0.4401, 0.14, 0.7206], ["Si", 0.8022, 0.4106, 0.6183], ["Si", 0.7748, 0.8227, 0.2093], ["Si", 0.1021, 0.91, 0.468], ["O", 0.6952, 0.8027, 0.5463], ["Si", 0.623, 0.1925, 0.8318], ["O", 0.4968, 0.8186, 0.4751], ["B", 0.4581, 0.8838, 0.5599], ["O", 0.3893, 0.2714, 0.9988], ["O", 0.5157, 0.2689, 0.55], ["N", 0.3737, 0.8382, 0.6337], ["O", 0.8917, 0.7402, 0.4983], ["N", 0.1595, 0.6428, 0.8505], ["O", 0.6448, 0.0922, 0.7425], ["O", 0.6092, 0.4857, 0.1037], ["O", 0.2231, 0.1288, 0.1335], ["O", 0.3592, 0.6719, 0.9418], ["Si", 0.9418, 0.5895, 0.6873], ["Si", 0.3308, 0.0786, 0.1951], ["Si", 0.1039, 0.1825, 0.1583], ["Si", 0.5304, 0.0322, 0.7071], ["O", 0.3687, 0.1645, 0.2913], ["N", 0.5717, 0.3084, 0.7716], ["O", 0.9013, 0.0833, 0.8558], ["B", 0.306, 0.8952, 0.7143], ["Si", 0.7558, 0.7226, 0.0354], ["O", 0.3533, 0.66, 0.7296], ["B", 0.9974, 0.7259, 0.5305], ["O", 0.3613, 0.3452, 0.4023], ["N", 0.8071, 0.0817, 0.0614], ["B", 0.8428, 0.3462, 0.184], ["O", 0.089, 0.2086, 0.2883], ["O", 0.6204, 0.4666, 0.8853], ["O", 0.9615, 0.7251, 0.9342], ["B", 0.4138, 0.7257, 0.6662], ["Si", 0.5334, 0.7585, 0.0634], ["O", 0.2403, 0.2171, 0.7782], ["Si", 0.394, 0.3658, 0.0969], ["O", 0.3961, 0.4862, 0.0444], ["N", 0.122, 0.666, 0.2825], ["Si", 0.9707, 0.2326, 0.3448], ["O", 0.355, 0.0586, 0.9037], ["O", 0.518, 0.6914, 0.6358], ["O", 0.5728, 0.662, 0.9745], ["O", 0.0488, 0.1413, 0.6511], ["Si", 0.1148, 0.516, 0.8435], ["O", 0.0793, 0.9921, 0.8102], ["O", 0.075, 0.9426, 0.5925], ["O", 0.7308, 0.3322, 0.1893], ["Si", 0.4734, 0.2694, 0.6784], ["N", 0.3022, 0.8461, 0.8269], ["O", 0.0434, 0.5222, 0.1419], ["Si", 0.8696, 0.7607, 0.8444], ["B", 0.2753, 0.9425, 0.3415], ["O", 0.8916, 0.3804, 0.0882], ["O", 0.5022, 0.9417, 0.8014], ["O", 0.8558, 0.6656, 0.755], ["Si", 0.9009, 0.9955, 0.3451], ["O", 0.01, 0.5049, 0.7589], ["O", 0.0141, 0.0871, 0.135], ["O", 0.6259, 0.4602, 0.3246], ["O", 0.2365, 0.6087, 0.1097], ["Si", 0.6209, 0.4903, 0.4532]]}, "structure_after_r2scan": {"lattice_angstrom": [[11.938, 0.378, -0.125], [0.378, 11.862, 0.25], [-0.125, 0.25, 12.463]], "sites_fractional": [["O", 0.296, 0.3269, 0.197], ["O", 0.76, 0.5851, 0.0098], ["N", 0.498, 0.3253, 0.2021], ["O", 0.5543, 0.1464, 0.9408], ["Si", 0.6184, 0.3971, 0.198], ["O", 0.0943, 0.2789, 0.0906], ["Si", 0.4238, 0.3587, 0.5101], ["O", 0.524, 0.9761, 0.611], ["B", 0.6318, 0.4146, 0.7874], ["O", 0.4851, 0.4709, 0.4751], ["O", 0.7095, 0.4333, 0.5029], ["O", 0.8683, 0.9083, 0.7961], ["Si", 0.577, 0.7335, 0.5212], ["N", 0.2561, 0.0151, 0.7046], ["Si", 0.9583, 0.9761, 0.8644], ["N", 0.3487, 0.353, 0.6291], ["Si", 0.4344, 0.1439, 0.9955], ["B", 0.0024, 0.7945, 0.0001], ["Si", 0.3106, 0.1176, 0.7755], ["Si", 0.0079, 0.2655, 0.587], ["Si", 0.4055, 0.9135, 0.9021], ["O", 0.0192, 0.6757, 0.6305], ["Si", 0.8308, 0.1585, 0.9477], ["Si", 0.1055, 0.6337, 0.1567], ["O", 0.0339, 0.9554, 0.372], ["Si", 0.1119, 0.0224, 0.6788], ["Si", 0.0348, 0.4052, 0.062], ["O", 0.892, 0.1242, 0.3319], ["B", 0.088, 0.7075, 0.3676], ["O", 0.0799, 0.4424, 0.9463], ["N", 0.8663, 0.9307, 0.213], ["Si", 0.9243, 0.0024, 0.1013], ["O", 0.4587, 0.8661, 0.0141], ["N", 0.9719, 0.9188, 0.9946], ["O", 0.246, 0.9114, 0.4306], ["O", 0.9974, 0.2587, 0.4591], ["Si", 0.791, 0.8089, 0.4425], ["Si", 0.2853, 0.7015, 0.8531], ["O", 0.1126, 0.3414, 0.6141], ["O", 0.6017, 0.6349, 0.439], ["O", 0.4499, 0.6817, 0.1486], ["O", 0.0743, 0.7405, 0.0726], ["Si", 0.6347, 0.5457, 0.9832], ["Si", 0.2214, 0.3479, 0.6939], ["N", 0.66, 0.7868, 0.1213], ["O", 0.7122, 0.4292, 0.7144], ["O", 0.8843, 0.318, 0.6222], ["N", 0.099, 0.7521, 0.4678], ["O", 0.2017, 0.4452, 0.7745], ["O", 0.8572, 0.7371, 0.1207], ["O", 0.4462, 0.0696, 0.1044], ["Si", 0.393, 0.2755, 0.2848], ["Si", 0.3498, 0.6181, 0.0868], ["O", 0.7377, 0.2427, 0.8887], ["O", 0.8238, 0.9391, 0.4283], ["O", 0.9193, 0.3311, 0.2643], ["O", 0.7557, 0.7716, 0.3231], ["O", 0.8573, 0.5385, 0.6068], ["N", 0.3531, 0.9248, 0.253], ["O", 0.7461, 0.7895, 0.9211], ["N", 0.4378, 0.1453, 0.7302], ["Si", 0.7905, 0.4251, 0.61], ["Si", 0.7809, 0.8161, 0.202], ["Si", 0.1153, 0.8938, 0.4635], ["O", 0.6954, 0.793, 0.5302], ["Si", 0.6207, 0.1999, 0.8409], ["O", 0.485, 0.8377, 0.4868], ["B", 0.4572, 0.8922, 0.5793], ["O", 0.3832, 0.2715, 0.0074], ["O", 0.5249, 0.2712, 0.5632], ["N", 0.3789, 0.8398, 0.6521], ["O", 0.8991, 0.7311, 0.4837], ["N", 0.1641, 0.6486, 0.8478], ["O", 0.6484, 0.095, 0.7595], ["O", 0.5988, 0.4735, 0.0872], ["O", 0.2405, 0.108, 0.1454], ["O", 0.3404, 0.6835, 0.9731], ["Si", 0.9245, 0.6068, 0.6939], ["Si", 0.3572, 0.0558, 0.2018], ["Si", 0.1168, 0.1644, 0.1649], ["Si", 0.5353, 0.0331, 0.7264], ["O", 0.3956, 0.1396, 0.2947], ["N", 0.5581, 0.3191, 0.7788], ["O", 0.9176, 0.1112, 0.8618], ["B", 0.3087, 0.8977, 0.7269], ["Si", 0.7543, 0.7186, 0.0354], ["O", 0.3827, 0.6613, 0.763], ["B", 0.0023, 0.7191, 0.5309], ["O", 0.3658, 0.3176, 0.403], ["N", 0.8234, 0.1027, 0.0642], ["B", 0.852, 0.3479, 0.1732], ["O", 0.0986, 0.1925, 0.2904], ["O", 0.6225, 0.481, 0.8737], ["O", 0.9568, 0.7346, 0.9188], ["B", 0.4273, 0.7238, 0.6842], ["Si", 0.5305, 0.756, 0.0729], ["O", 0.2317, 0.2305, 0.7735], ["Si", 0.3886, 0.3589, 0.1067], ["O", 0.3767, 0.4855, 0.0598], ["N", 0.0651, 0.6688, 0.2781], ["Si", 0.9758, 0.2267, 0.3375], ["O", 0.3526, 0.0643, 0.9099], ["O", 0.5253, 0.685, 0.6338], ["O", 0.5637, 0.6681, 0.9762], ["O", 0.0447, 0.1416, 0.6439], ["Si", 0.1126, 0.5248, 0.842], ["O", 0.0679, 0.9728, 0.7913], ["O", 0.0942, 0.9379, 0.5815], ["O", 0.7398, 0.3321, 0.1824], ["Si", 0.4687, 0.2762, 0.6824], ["N", 0.3025, 0.8512, 0.8374], ["O", 0.0587, 0.5104, 0.1357], ["Si", 0.8508, 0.781, 0.8416], ["B", 0.3014, 0.915, 0.3419], ["O", 0.8995, 0.38, 0.0774], ["O", 0.5059, 0.9408, 0.8198], ["O", 0.8352, 0.6959, 0.7468], ["Si", 0.9025, 0.988, 0.3339], ["O", 0.9897, 0.5228, 0.7788], ["O", 0.033, 0.0657, 0.1433], ["O", 0.6244, 0.4678, 0.3072], ["O", 0.2417, 0.6214, 0.1592], ["Si", 0.6081, 0.4991, 0.4309]]}, "run_times": ["r²SCAN and HSE06 on the channel's crystal in our DFT code (8 atoms): 52 s on 16 vCPUs (AMD EPYC).", "melt, quench and vibrations of the glass with PET-MAD, 6 runs (123 atoms): 1,423 to 1,888 s each on 4 vCPUs (AMD EPYC, Intel Xeon).", "r²SCAN relaxation of the glass in our DFT code, 6 runs (123 atoms): 105 to 310 s each on 16 vCPUs (AMD EPYC, Intel Xeon).", "levels of the glass in our DFT code, once with HSE06 and twice with dielectric-dependent PBE0, 6 runs (123 atoms): 286 to 684 s each on 16 vCPUs (AMD EPYC, Intel Xeon).", "melt and quench of the insulator on the channel with PET-MAD, 10 runs (279 atoms): 1,120 to 1,779 s each on 16 vCPUs (AMD EPYC).", "r²SCAN relaxation of the stack in our DFT code, 10 runs (279 atoms): 307 to 1,328 s each on 16 vCPUs (AMD EPYC, Intel Xeon)."]}